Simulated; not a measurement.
{"formula": "Rb2Li14Pb3O14", "space_group": "Immm", "property": "phonon spectrum", "method": {"name": "harmonic phonons by finite displacements in r²SCAN", "program": "The DFT code for the forces and phonopy 4.13 for the interpolation, with our own scripts for the force constants and sums", "known_error": "In our tests of r²SCAN on insulators without moments, the highest optical frequency at Γ, without any longitudinal shift, was typically 1.3% from the measured one (91 crystals) and the entropy at 298 K 1.2% (62), with nine in ten within about 6 and 4%, but one soft polar mode was 30% too low."}, "notes": ["The force constants are from frozen waves at 5 distinct wavevectors, on a superlattice that is at least 14 Å across.", "The LO–TO splitting is from Born charges and ε∞ found by perturbation theory with r²SCAN.", "The optical frequencies at Γ are without the shift of the longitudinal modes.", "The sums over the modes are given whether or not the crystal survives to each temperature, and leave out anharmonicity and thermal expansion.", "An instability between the calculated wavevectors could be missed, as could a weak one to a uniform strain.", "The Debye temperature is that of a Debye spectrum with the same mean frequency, and can lie far from the usual one, which rests on the sound waves.", "The dispersion's lines are in the reciprocal axes of the conventional cell, and run from Γ up to the wave that doubles the primitive cell. A point with * is interpolated, which is least sure for the lowest branches, and can make a real mode imaginary. At ζ = 0 the longitudinal modes have their shift for that direction. Only the lowest and the highest modes are listed, and … stands for the rest.", "Wavevectors q are in the reciprocal axes of the conventional cell.", "The vibrations are calculated without spin–orbit coupling, which can shift them with such heavy atoms.", "The remaining notes are on the crystal's structure and ground state.", "The gap in r²SCAN is typically 20 to 30% too narrow, by our tests."], "values": {"has_imaginary_modes": false, "highest_frequency_cm-1": 714, "optical_frequencies_at_gamma_cm-1": [48, 59, 68, 68, 85, 95, 97, 99, 112, 122, 122, 134, 146, 158, 182, 193, 199, 222, 223, 228, 229, 236, 237, 240, 241, 250, 250, 257, 258, 269, 276, 278, 279, 293, 294, 300, 306, 310, 320, 320, 327, 331, 336, 348, 354, 357, 360, 377, 388, 391, 405, 406, 412, 417, 432, 432, 435, 443, 443, 447, 463, 465, 466, 467, 472, 486, 500, 500, 501, 506, 508, 515, 516, 516, 520, 520, 526, 529, 531, 542, 545, 551, 553, 561, 561, 562, 570, 571, 583, 588, 591, 606, 620, 631, 667, 685], "highest_longitudinal_frequency_at_gamma_cm-1": 699, "frequencies_at_zone_boundary_cm-1": {"q = (1/2, 0, 1/2)": [45, 60, 63, 64, 73, 79, 85, 87, 88, 94, 104, 115, 117, 120, 144, 147, 151, 188, 195, 195, 203, 212, 213, 215, 230, 236, 247, 253, 259, 260, 265, 268, 271, 276, 283, 292, 292, 300, 309, 311, 321, 322, 326, 327, 331, 336, 343, 345, 353, 363, 366, 383, 387, 395, 397, 409, 410, 414, 431, 437, 443, 458, 458, 463, 465, 473, 475, 475, 486, 491, 493, 495, 501, 502, 505, 506, 511, 520, 526, 526, 528, 532, 546, 547, 554, 563, 564, 564, 566, 578, 587, 590, 595, 613, 617, 647, 666, 672, 701], "q = (0, 1/2, 1/2)": [51, 52, 58, 62, 63, 77, 78, 89, 94, 102, 102, 111, 113, 115, 144, 164, 174, 182, 186, 196, 214, 222, 224, 224, 235, 240, 244, 245, 249, 252, 258, 258, 259, 271, 283, 285, 289, 292, 298, 302, 312, 315, 321, 331, 332, 340, 356, 360, 372, 374, 375, 386, 395, 402, 402, 410, 424, 426, 432, 439, 441, 444, 447, 451, 464, 465, 480, 486, 489, 492, 496, 500, 506, 506, 507, 514, 516, 523, 523, 526, 535, 545, 549, 553, 560, 561, 563, 567, 573, 577, 578, 590, 592, 608, 628, 631, 639, 668, 688], "q = (0, 0, 1)": [53, 53, 61, 63, 64, 70, 82, 89, 94, 99, 107, 110, 115, 121, 135, 142, 160, 171, 191, 204, 214, 220, 220, 228, 236, 237, 240, 240, 247, 248, 254, 273, 275, 280, 283, 285, 299, 301, 304, 304, 309, 320, 321, 340, 340, 341, 353, 357, 369, 373, 378, 380, 383, 395, 404, 410, 428, 428, 429, 435, 438, 442, 454, 465, 465, 468, 472, 482, 493, 493, 501, 504, 504, 507, 512, 514, 516, 522, 524, 530, 537, 547, 554, 554, 556, 558, 560, 569, 570, 571, 574, 587, 589, 602, 610, 617, 645, 665, 714], "q = (1/2, 1/2, 0)": [59, 59, 64, 68, 69, 72, 91, 92, 93, 99, 110, 111, 115, 124, 135, 164, 167, 173, 188, 204, 207, 218, 221, 223, 232, 236, 241, 241, 254, 262, 262, 270, 270, 272, 275, 276, 290, 295, 302, 308, 316, 321, 326, 328, 335, 340, 346, 354, 358, 366, 374, 378, 393, 394, 408, 411, 411, 412, 420, 431, 443, 451, 452, 458, 466, 469, 478, 478, 481, 489, 491, 496, 500, 501, 509, 509, 514, 516, 518, 523, 533, 541, 542, 548, 555, 559, 560, 570, 580, 581, 583, 591, 614, 617, 632, 646, 648, 661, 684]}, "dispersion_cm-1": {"(ζ, 0, 0)": {"ζ = 0": [0, 0, 0, 48, 65, 67, 68, 85, 95, 97, 99, 112, 122, 122, 134, 146, 158, "…", 620, 631, 667, 685, 698], "ζ = 1/2*": [46, 59, 60, 67, 72, 79, 86, 87, 91, 95, 104, 107, 114, 125, 144, "…", 634, 637, 666, 675, 699], "ζ = 1": [53, 53, 61, 63, 64, 70, 82, 89, 94, 99, 107, 110, 115, 121, 135, "…", 610, 617, 645, 665, 714]}, "(0, ζ, 0)": {"ζ = 0": [0, 0, 0, 48, 59, 67, 76, 85, 95, 97, 99, 112, 122, 122, 134, 146, 158, "…", 620, 631, 667, 680, 685], "ζ = 1/2*": [47, 55, 56, 66, 69, 73, 79, 85, 97, 98, 101, 106, 114, 120, 145, "…", 627, 628, 641, 665, 693], "ζ = 1": [53, 53, 61, 63, 64, 70, 82, 89, 94, 99, 107, 110, 115, 121, 135, "…", 610, 617, 645, 665, 714]}, "(0, 0, ζ)": {"ζ = 0": [0, 0, 0, 48, 59, 67, 68, 92, 95, 97, 99, 112, 122, 122, 134, 146, 158, "…", 612, 620, 639, 667, 699], "ζ = 1/2*": [36, 40, 51, 57, 63, 69, 74, 80, 90, 104, 108, 108, 119, 119, 134, 146, "…", 613, 616, 643, 665, 708], "ζ = 1": [53, 53, 61, 63, 64, 70, 82, 89, 94, 99, 107, 110, 115, 121, 135, "…", 610, 617, 645, 665, 714]}}, "density_of_states": {"bin_width_cm-1": 40, "percent_of_modes": [0, 6, 7, 3, 3, 7, 9, 7, 7, 5, 7, 7, 10, 9, 7, 3, 2, 1]}, "mean_frequency_cm-1": 362, "mean_frequency_by_element_cm-1": {"Rb": 75, "Li": 441, "Pb": 137, "O": 372}, "debye_temperature_of_the_mean_frequency_K": 694, "widest_gap_cm-1": 9, "branch_groups": [{"branches": 14, "range_cm-1": [0, 125], "kinetic_energy_percent": {"Pb": 47, "Rb": 42}}, {"branches": 85, "range_cm-1": [134, 714], "kinetic_energy_percent": {"Li": 49, "O": 48}}], "zero_point_energy_meV_per_atom": 67.3, "vibrational_free_energy_meV_per_atom": {"50 K": 67, "100 K": 66, "200 K": 57, "298 K": 41, "600 K": -42, "1000 K": -209}, "vibrational_entropy_J_per_K_mol_atoms": {"50 K": 1.5, "100 K": 4.6, "200 K": 11.9, "298 K": 18.7, "600 K": 33.6, "1000 K": 45.8}, "isochoric_heat_capacity_J_per_K_mol_atoms": {"50 K": 2.7, "100 K": 6.9, "200 K": 14.7, "298 K": 19.0, "600 K": 23.2, "1000 K": 24.3}, "isochoric_specific_heat_at_298_K_J_per_g_K": 0.562, "mean_on_site_force_constant_N_per_m": {"Rb": 35, "Li": 87, "Pb": 355, "O": 149}, "rms_displacement_along_one_axis_at_298_K_Å": {"Rb": 0.139, "Li": 0.109, "Pb": 0.066, "O": 0.088}, "rms_displacement_along_one_axis_at_0_K_Å": {"Rb": 0.054, "Li": 0.08, "Pb": 0.028, "O": 0.059}, "rms_displacement_by_axis_at_298_K_Å": {"Rb": {"a": 0.127, "b": 0.157, "c": 0.13}, "Li": {"a": 0.099, "b": 0.116, "c": 0.111}, "Pb": {"a": 0.063, "b": 0.07, "c": 0.064}, "O": {"a": 0.081, "b": 0.091, "c": 0.091}}}, "structure": {"cell": {"a": 7.27, "b": 7.958, "c": 12.837}, "sites": [["Rb", "4e", 0.2671, 0, 0], ["Li", "4g", 0, 0.3421, 0], ["Li", "8l", 0, 0.3547, 0.2688], ["Li", "16o", 0.2273, 0.344, 0.1345], ["Pb", "2c", 0.5, 0.5, 0], ["Pb", "4i", 0, 0, 0.228], ["O", "4f", 0.2048, 0.5, 0], ["O", "8l", 0, 0.187, 0.3728], ["O", "8l", 0, 0.2184, 0.1289], ["O", "8m", 0.2915, 0, 0.2497]], "relaxed_in": "r²SCAN", "starting_structure": "a calculated one from the Materials Project"}, "ground_state": {"method": "r²SCAN", "program": "dft", "energy_above_hull_meV_per_atom": 0, "magnetic_order": "none"}, "notes_on_the_results": {"notes": ["The zone's boundary is listed only where a wave doubles the cell. The softest mode there has 81% of its kinetic energy on Rb, and moves the atoms mostly along b. Rb moves furthest."]}, "run_times": {"this_property": ["r²SCAN single point (33 atoms, 4×4×4 k-mesh): 22 s on 4 vCPUs (AMD EPYC).", "r²SCAN single point, 134 runs: from 13 s (33 atoms, 4×4×4 k-mesh) to 43 s (66 atoms, 32 k-points) on 16 vCPUs, summing to 58 min.", "r²SCAN DFPT permittivity and Born charges with their ground state (33 atoms, 48 k-points, further k-points of its own for the field's response): 19 s on 16 vCPUs (AMD EPYC).", "phonopy, phonon spectrum and thermal properties from given force constants (33 atoms): 19 s on 4 vCPUs (AMD EPYC).", "phonopy, phonon density of states from given force constants (33 atoms): 9 s on 4 vCPUs (AMD EPYC).", "phonopy, phonon dispersion from given force constants (33 atoms): 2 s on 4 vCPUs (AMD EPYC).", "Together these used 16 vCPU-hours."]}}